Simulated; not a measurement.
{"formula": "Ba2Pt6GaSb", "space_group": "C2/m", "property": "electric field gradients and quadrupole couplings", "method": {"name": "r²SCAN", "program": "dft", "known_error": "These runs use's own PAW data, which differ from the ground state's."}, "notes": ["The gradients are for atoms at rest. Vzz is the tensor's principal value of largest size. A coupling is the size of eQVzz/h, for the isotope's tabulated quadrupole moment Q (Stone, IAEA, INDC(NDS)-0833, 2021). A site's number counts its element's sites in the structure's order.", "Spin–orbit coupling is left out, which can move the gradients at and beside Pt and Sb. In our tests it moved some heavy elements' by next to nothing, and Bi's in Bi₂Se₃ by over half."], "caution": "Some of these results are doubtful; see the notes after them.", "structure": {"cell": {"a": 12.662, "b": 5.662, "c": 8.608, "beta": 131.72}, "sites": [["Ba", "4i", 0.2565, 0, 0.6997], ["Pt", "4i", 0.2452, 0, 0.1183], ["Pt", "8j", 0.0332, 0.2432, 0.7848], ["Ga", "2a", 0, 0, 0], ["Sb", "2d", 0, 0.5, 0.5]], "relaxed_in": "r²SCAN", "starting_structure": "a calculated one from the Alexandria database"}, "values": {"sites": {"Ba": {"Vzz_1e21_V_per_m2": 3.24, "asymmetry": 0.37, "isotope": "137Ba", "quadrupole_coupling_size_MHz": 18.5, "highest_NQR_line_MHz": 9.46}, "Pt1": {"Vzz_1e21_V_per_m2": -18.2, "asymmetry": 0.14, "Vzz_axis": "at 24° to its shortest bond (to Ga)"}, "Pt2": {"Vzz_1e21_V_per_m2": -19.2, "asymmetry": 0.33, "Vzz_axis": "at 35° to its shortest bond (to Ga)"}, "Ga": {"Vzz_1e21_V_per_m2": -10.7, "asymmetry": 0.06, "isotope": "69Ga", "quadrupole_coupling_size_MHz": 44.2, "highest_NQR_line_MHz": 22.1}, "Sb": {"Vzz_1e21_V_per_m2": -5.41, "asymmetry": 0.48, "isotope": "121Sb", "quadrupole_coupling_size_MHz": 71.0, "highest_NQR_line_MHz": 20.4}}}, "ground_state": {"method": "r²SCAN", "program": "dft", "energy_above_hull_meV_per_atom": 51, "magnetic_order": "none"}, "notes_on_the_results": {"notes": ["By Löwdin's projections in the DFT code, Pt1's d orbitals hold 9.09 electrons, and dxy + dx²−y² − (dxz + dyz)/2 − dz² is +0.21, with z along the axis of Vzz; Pt2's d orbitals hold 9.11 electrons, and dxy + dx²−y² − (dxz + dyz)/2 − dz² is +0.17, with z along the axis of Vzz. These counts move charge from anions to cations, so they compare only between sites with like neighbours, and to about 0.03 electron. A positive imbalance makes Vzz more positive, but uneven p orbitals, which aren't counted, often outweigh it.", "The gradient at Pt1 and Pt2 is what is left of large parts that cancel.", "At Ba, Ga and Sb, a coarser mesh of k-points may change the gradient by up to a quarter, or by 0.04 × 10²¹ V/m² where it is small.", "We haven't compared a gradient at Pt1 and Pt2 with measurement, so the known error doesn't cover it."]}, "run_times": {"this_property": ["r²SCAN single point with electric field gradients (10 atoms, 1,792 k-points): 2.5 min on 16 vCPUs (Intel Xeon).", "r²SCAN single point with electric field gradients on a coarser k-mesh as a check (10 atoms, 864 k-points): 4.3 min on 4 vCPUs (Intel Xeon).", "r²SCAN single point (10 atoms, 384 k-points): 12 s on 16 vCPUs (AMD EPYC).", "Together these used 61 vCPU-minutes."]}}